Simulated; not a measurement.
{"formula": "Ca2Ag3Au", "space_group": "Cm", "property": "surface energy and work function", "of": {"face": "(2 0 -1)", "terminations": ["Ag, with CaAg at 0.91 Å beneath it as cut", "Au, with CaAg at 0.89 Å beneath it as cut"]}, "method": {"name": "r²SCAN on a slab", "program": "dft", "known_error": "In our r²SCAN tests, work functions were 0.2 eV too low on average and up to 0.7 (37 faces of 16 crystals), and five elements' mean surface energies within 21% of measurement; compounds' are untested."}, "notes": ["The surface stress is rough: in our test on one face of a metal, it went from 0.8 to 1.9 N/m with the mesh and the thickness.", "The cut breaks 15.6 Ca–Ag (3.22 to 3.42 Å), 7.8 Ag–Au (2.73 to 2.91 Å), 7.8 Ca–Au (3.23 Å), 3.9 Ag–Ag (2.87 Å) and 3.9 Ca–Ca (3.63 Å) bonds per nm², for the two new faces together.", "The slab's two sides differ, so its energy and stress are their means, and any pair of numbers is in the order of the terminations.", "The slab is bare and stoichiometric. A learned potential (PET-OMat) chose its cut and starting positions, from which r²SCAN relaxed it, with its middle held. A reconstruction may have been missed, and no other thickness was tried.", "The values leave out spin–orbit coupling."], "structure": {"cell": {"a": 10.769, "b": 4.649, "c": 7.194, "beta": 130.66}, "sites": [["Ca", "2a", 0, 0, 0], ["Ca", "2a", 0.0924, 0, 0.596], ["Ag", "2a", 0.3808, 0, 0.5847], ["Ag", "2a", 0.385, 0, 0.1902], ["Ag", "2a", 0.7072, 0, 0.3999], ["Au", "2a", 0.7056, 0, 0.9933]], "relaxed_in": "r²SCAN", "starting_structure": "a calculated one from the Open Quantum Materials Database", "slab": {"atoms": 18, "thickness_A": 16.0, "surface_cell": {"a": 4.65, "b": 5.97, "gamma": 112.9}}}, "values": {"mean_surface_energy_J_per_m2": 0.76, "work_function_eV": [3.55, 3.56], "mean_tensile_surface_stress_averaged_over_directions_N_per_m": 0.4, "outer_atoms_move_out_from_slab_middle_A": [{"Ag": -0.13}, {"Au": -0.33}]}, "ground_state": {"method": "r²SCAN", "program": "dft", "energy_above_hull_meV_per_atom": 21, "magnetic_order": "none"}, "notes_on_the_results": {"notes": ["Another cut of this face gives 0.74 J/m², as the mean of its two sides."]}, "run_times": {"this_property": ["The learned potential PET-OMat, first guess at the structure, which DFT may not use (6 atoms): 10 s on 4 vCPUs (AMD EPYC).", "The learned potential PET-OMat, screening and relaxations of candidate slabs, 4 runs (at most 112 atoms): from 29 s (1 face) to 4.2 min (14 faces) on 16 vCPUs (AMD EPYC), summing to 6.1 min.", "r²SCAN relaxation in a fixed cell, 5 runs (cell with vacuum, 4 steps): from 39 s (18 atoms, 64 k-points) to 1.9 min (30 atoms, 30 k-points) on 16 vCPUs (Intel Xeon), summing to 5.3 min.", "r²SCAN single point, 8 runs: from 33 s (6 atoms, 12×12×12 k-mesh) to 2.7 min (30 atoms, 56 k-points, cell with vacuum) on 16 vCPUs (Intel Xeon), summing to 11 min.", "Together these used 6.0 vCPU-hours.", "These runs were for 5 cuts of its faces together."]}}